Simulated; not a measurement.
{"formula": "MgZn2S3", "space_group": "Cmc2_1", "property": "orbital make-up of the electronic states", "method": {"name": "r²SCAN, with Löwdin's projections of the states", "program": "our DFT code", "known_error": "In our tests on 61 crystals, our DFT code and VASP agreed within 0.05 eV on a centre and 1 point on a share nine times in ten, but another choice of orbitals often changes a share by 10 to 60% of itself, and typically moves a centre by 0.1 eV, or by 0.3 for an early metal's d and 0.7 for a metal's p."}, "notes": ["Our DFT code projects the states on free atoms' orbitals, made orthogonal by Löwdin's method, and our own script averages over energy, so counts and shares are approximate.", "A shell's centre is the mean energy of the middle 80% of its filled states, over all its element's atoms, and its marks are the means around their 10% and 90% points. Its count includes its share of the bonds, so a formally empty shell has one too.", "In our tests against measurement (in arXiv:1505.05245 and arXiv:2007.11150), r²SCAN put the d states of Zn and Cd 1.6 to 3.2 eV too high.", "Energies are from the valence-band top, and states are counted down to −17 eV. A shell may have gaps between its marks, so its centre is a mean and needn't be a level. Weight in a distant band can pull a mark far out, and the centre too.", "The shares of the highest filled and the lowest empty state are means over any states that are degenerate with them. Those within 0.3 eV can differ, since a flatter band nearby can outweigh that state.", "The remaining notes are on the crystal's structure and ground state.", "The gap in r²SCAN is typically 20 to 30% too narrow, by our tests."], "caution": "Some of these results are doubtful; see the notes after them.", "structure": {"cell": {"a": 11.644, "b": 6.723, "c": 6.317}, "sites": [["Mg", "4a", 0, 0.1704, 0], ["Zn", "8b", 0.1686, 0.3349, 0.4986], ["S", "4a", 0, 0.1779, 0.6125], ["S", "8b", 0.1726, 0.3394, 0.1278]], "relaxed_in": "r²SCAN", "starting_structure": "a calculated one from the Alexandria database"}, "values": {"filled_shells": {"Zn 3d": {"electrons_per_atom": 10.0, "centre_eV": -5.81, "lower_mark_eV": -6.1, "upper_mark_eV": -5.0}, "S 3p": {"electrons_per_atom": 5.3, "centre_eV": -2.13, "lower_mark_eV": -4.9, "upper_mark_eV": -0.7}}, "shares_within_0.3_eV_of_the_valence_band_top_percent": {"S 3p": 91, "Zn 3d": 7, "the rest": 2}, "shares_within_0.3_eV_of_the_conduction_band_bottom_percent": {"S 3p": 5, "the rest": 95}, "shares_of_the_highest_filled_state_percent": {"S 3p": 91, "Zn 3d": 8, "the rest": 2}, "shares_of_the_lowest_empty_state_percent": {"S 3p": 1, "the rest": 99}}, "ground_state": {"method": "r²SCAN", "program": "our DFT code", "energy_above_hull_meV_per_atom": 17, "magnetic_order": "none"}, "notes_on_the_results": {"notes": ["The rest of the states lies in shells that aren't named, such as most elements' outer s, or in no orbital, as between the atoms. At the conduction-band bottom it is so large that the named shells are a poor description. Most metals' empty p shells aren't projected on, so their neighbours' counts and shares take in part of that weight."]}, "run_times": {"this_property": ["Our DFT code, r²SCAN single point with density of states (12 atoms, 100 k-points, 900-point k-mesh for the density of states): 22 s on 16 vCPUs (AMD EPYC)."]}}